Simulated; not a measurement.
{"formula": "Ba8Pd3Pt", "space_group": "R-3m", "property": "optical response and colour of a metal", "method": {"name": "r²SCAN+rVV10", "program": "dft", "known_error": "In our tests on 21 metals, its reflectance near 633 nm missed the measured one by 4 percentage points in the median, but by 19 to 28 in copper, TiN and AuAl₂, and in an earlier test by 38 in VN."}, "notes": ["The spectrum is that of independent particles, without local fields or spin–orbit coupling. The free electrons' damping isn't calculated, but taken as 0.1 eV. The transitions between bands are smeared by 0.1 eV, and their lifetimes, which would smooth peaks and dips, are left out.", "A reflectance is a flat surface's at normal incidence, and the colour is that of its mirror reflection in daylight. They and ε are means over polarisations. The film is free-standing and has that mean ε, and the sunlight is AM1.5G. The sphere is far smaller than the wavelength, and a value for a range is a mean over photon energy. The dip is the lowest clear local minimum from 390 to 750 nm, and its place is only rough.", "Local fields would change ε most for light polarised perpendicular to its layers.", "The lowest plasmon is taken as the first energy at which ε₁ rises through zero with an ε₂ under 2, or under 5 if that zero is sharp. The strongest peak of energy loss can lie far higher."], "values": {"unscreened_plasma_energy_of_free_electrons_eV": 2.39, "polarisation_of_plasmon_and_onset": "none, as they are those of the mean ε", "lowest_plasmon_eV": 6.43, "interband_onset_eV": null, "reflectance_percent": {"450 nm": 33, "550 nm": 46, "633 nm": 44, "650 nm": 44}, "permittivity_at_633_nm": {"ε1": -0.68, "ε2": 10}, "dip_in_reflectance": {"wavelength_nm": 420, "reflectance_percent": 26}, "interband_ε2": {"0.5 eV": 37, "0.75 eV": 23, "1 eV": 18, "1.25 eV": 14, "1.5 eV": 11, "2 eV": 10, "3 eV": 4.9, "5 eV": 3.4}, "plasmonic_quality_−ε1/ε2_at_633_nm": 0.07, "colour_CIELAB": {"L*": 73, "a*": -5, "b*": 14, "C*": 15}, "sunlight_absorbed_by_an_opaque_piece_percent": 53, "daylight_through_a_10_nm_film_percent": 46, "width_of_hyperbolic_range_eV": 0.0, "absorption_of_a_small_sphere_in_water_um2_per_um3": {"400 to 700 nm": 33, "700 to 1350 nm": 11}, "mean_interband_ε2_from_800_to_2500_nm": 19}, "structure": {"cell": {"a": 9.151, "c": 22.102}, "sites": [["Ba", "6c", 0, 0, 0.2434], ["Ba", "18h", 0.1649, 0.8351, 0.5768], ["Pd", "9d", 0.5, 0, 0.5], ["Pt", "3b", 0, 0, 0.5]], "relaxed_in": "r²SCAN+rVV10", "starting_structure": "a calculated one from the Alexandria database"}, "ground_state": {"method": "r²SCAN+rVV10", "program": "dft", "energy_above_hull_meV_per_atom": 3, "magnetic_order": "none"}, "notes_on_the_results": {"notes": ["The mean ε₁ first rises through zero at 2.82 eV, but with an ε₂ of 4.2 that is too damped to count as a plasmon. With such a loss a zero counts only if its width is under a fifth of its energy, and this one's width is 1.01 eV. The lowest zero that is sharp, or has little loss, is the plasmon at 6.43 eV. By axis, the lowest plasmons are: 6.35 eV (a zero at 1.62 eV is too damped) across c and 6.03 eV (a zero at 2.64 eV is too damped) along c.", "Up to 8 eV, the mean ε₂ of the transitions between bands has local peaks of 6.0 at 4.0 eV and 1.8 at 7.0 eV. It is already over 1 at 0.3 eV, the lowest energy that is looked at, so no onset is given. A clear window, in which it stays under 1 just above the plasmon, is looked for only where the plasmon lies under 5 eV.", "Between 0.5 and 5 eV, a small sphere of it in water absorbs with its most prominent peak at 2.69 eV, where its cross-section for each volume is 47 μm² per μm³ and ε is −1.9 + 5.0i for the polarisation that absorbs most. By 5 eV that cross-section has risen further, to 118. The sphere's plasmon needs ε₁ near −3.5 and a small ε₂.", "From 1.62 eV to 1.95 eV, ε₁ is negative for one polarisation and positive for another, and that is the widest of several such stretches. But to count as hyperbolic it has to be larger in size than ε₂ in both, and no such range is 0.05 eV wide. Within that stretch it comes nearest at 1.76 eV, where ε is 0.83 + 11i across c and −2.7 + 8.7i along c."]}, "run_times": {"this_property": ["r²SCAN+rVV10 single point with independent-particle optics (12 atoms, 5×5×5 k-mesh, 275 bands, k·p interpolation between the k-points): 4.1 min on 4 vCPUs (AMD EPYC)."]}}